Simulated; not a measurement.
{"fragment": "CH3CO", "formula": "C2H3O", "face": "Mo(321)", "about": "Part of a network of reactions for the thermal atomic layer deposition of Mo on itself. The slab was cut from the crystal at rev-vdW-DF2's lattice (a = 3.149 Å), and is 8.2 Å thick, with its lowest 45% of atoms held. It has narrow (110) terraces, between close-packed steps. In rev-vdW-DF2's tests of this slab with Cl, CO and an adatom, a finer k-mesh than the energies' moved an energy of adsorption by up to 0.02 eV (0.9%), a wider cell (where the site was the same) by 0.010 eV (0.5%), and more held layers by 0.007 eV (0.4%), where the percentages are of those energies' mean size.", "method": "Plane-wave PAW DFT. rev-vdW-DF2 made the structures and vibrations, from starts that learned potentials proposed, and r²SCAN+rVV10, optB88-vdW and RPBE are single points on those structures. optB88-vdW is close kin to rev-vdW-DF2, so their agreement shows little, and RPBE has no dispersion, so it binds large fragments too weakly. A star marks what is adsorbed. Each fragment is alone in its cell on a clean face, where a film that grows is crowded and rough. Energies are electronic, with no zero-point energy unless they say so. The slab is Mo66, with its lowest 30 atoms held, in a cell of 1.11 nm² by 25 Å, with a dipole correction. Its k-mesh is 2×2 shifted for structures and 3×3 for energies, which are extrapolated from a Gaussian smearing of 0.2 eV. Each energy had a search for lower electronic states. rev-vdW-DF2's also tested for a magnet, and the other methods have spin only where it found one. Free molecules and solids were relaxed in rev-vdW-DF2 too, in cells and meshes of their own, and each method has one cutoff for them and the slab. Atoms count as bonded within 1.22 times the sum of their covalent radii plus 0.1 Å, and hollows of different stacking aren't told apart. Wavenumbers are with the slab held still, so by the reduced mass the stretch of a bond to one of its atoms is too low, by up to about half where that atom is much the lighter.", "search": "The learned potential PET-MAD relaxed 112 starts, which were made by docking it at random sites. It then tried 64 changes to the lowest. Another learned potential relaxed 144 more starts. DFT relaxed 3 of the proposed structures.", "known_errors": ["Against 9 binding energies of H, O and small molecules on Ru, Rh and Ir, derived from measurements, the mean absolute error was 0.33 eV (29% of the mean size) in rev-vdW-DF2, 0.49 (43%) in r²SCAN+rVV10, 0.33 (29%) in optB88-vdW and 0.29 (25%) in RPBE. In rev-vdW-DF2, all of them were too strong. RPBE's error is mostly that of NH₃ and two alkanes, which it binds too weakly or not at all. In rev-vdW-DF2, 7 differences between them of over 0.2 eV (0.61 on average) were 25% off, and 100% had the right sign. So rev-vdW-DF2 missed our pass mark (0.2 eV and 25%, with differences under 50% off and 85% right in sign). Trends between faces are barely tested. No measured case had a halogen, a precursor or a large ligand, or was on Mo or a compound.", "A random 75 early fragments were searched again, about three times as hard and from another seed. In rev-vdW-DF2 that found a state over 0.1 eV lower (3% of a mean formation energy) in 6 of them, by at most 0.8 eV. The larger ones among them had had about 50 to 65 starts on PET-MAD, where later ones have 112."], "first_starts_that_became_something_else_on_PET-MAD": {"CH3* + CO*": 1}, "formation_energy_eV": {"reaction": "2 CH4(g) + H2O(g) → CH3CO* + 3.5 H2(g)", "rev-vdW-DF2": 0.58, "r²SCAN+rVV10": 0.66, "optB88-vdW": 0.53, "RPBE": 1.54, "range": "1.01 eV, 122% of their mean size (0.13 eV without RPBE)", "signs": "agree"}, "in_rev-vdW-DF2": {"bonded": "C to 3 Mo; O to 2 Mo", "bonds_to_the_slab_Å": {"C5–Mo(s)": [2.11, 2.45, 2.47], "O6–Mo(s)": [2.12, 2.13]}, "own_bonds_Å": {"C1–H2": 1.1, "C1–H3": 1.1, "C1–H4": 1.1, "C1–C5": 1.51, "C5–O6": 1.39}, "bader_charge_e": -1.02, "bader_charges_e": {"C1": 0.02, "H2": 0.03, "H3": 0.01, "H4": 0.02, "C5": -0.02, "O6": -1.08}, "work_function_eV": {"clean": 4.45, "with_it": 4.33}, "d_band_centre_of_the_bonded_atoms_when_clean_eV": -0.17, "largest_move_of_a_slab_atom_Å": 0.15, "wavenumbers_cm-1": "62 127 173 188 286 344 394 532 864 945 1051 1066 1328 1403 1410 2911 2972 3017", "poses_and_their_eV_above_it_on_the_structures_mesh": [["C to 3 Mo; O to 2 Mo", 0.0], ["C to 3 Mo; O to 3 Mo", 0.08], ["C to 2 Mo; O to 2 Mo", 0.36]], "structure_Å": "C1 0.00 0.00 2.40; H2 -0.46 0.75 3.07; H3 -0.77 -0.72 2.09; H4 0.78 -0.54 2.97; C5 0.61 0.70 1.22; O6 1.57 1.64 1.60; Mo(s) -0.26 0.44 -0.68; Mo(s) 0.70 2.88 0.11; Mo(s) 2.78 0.85 0.04"}, "run_times": ["a search for a fragment's poses with the learned potential PET-MAD (72 atoms): 289 s on 16 vCPUs (AMD EPYC).", "relaxations with a learned potential, and not DFT (72 atoms): 26 s on one shared H100.", "rev-vdW-DF2 relaxation of a slab, 4 runs (66 to 72 atoms): 29 to 131 s each on 16 vCPUs (AMD EPYC).", "rev-vdW-DF2 single point on a slab, with a search for lower electronic states, 4 runs (66 to 72 atoms): 16 to 431 s each on 16 vCPUs (AMD EPYC, Intel Xeon).", "r²SCAN+rVV10 single point on a slab, with a search for lower electronic states, 2 runs (66 to 72 atoms): 117 to 143 s each on 16 vCPUs (AMD EPYC).", "optB88-vdW single point on a slab, with a search for lower electronic states, 2 runs (66 to 72 atoms): 36 to 62 s each on 16 vCPUs (AMD EPYC).", "RPBE single point on a slab, with a search for lower electronic states, 2 runs (66 to 72 atoms): 34 to 161 s each on 16 vCPUs (AMD EPYC, Intel Xeon).", "rev-vdW-DF2 force constants of an adsorbate by finite differences in the DFT code (72 atoms): 607 s on 16 vCPUs (AMD EPYC)."]}